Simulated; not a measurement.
{"formula": "V2OF5", "space_group": "P1", "property": "Bader charges", "method": {"name": "r²SCAN+U (U = 1 eV on V), with Bader's analysis of the density", "program": "our DFT code", "known_error": "In our tests on over 100 crystals, our DFT code's and VASP's mean charges of an element differed by 0.01 e in the median, and by about 0.3 e at most, in perchlorates, where our DFT code's match a calculation with all the electrons."}, "notes": ["Sites are numbered by element in the order of the structure's list, and are given only where an element's atoms differ by 0.05 e or more.", "A Bader charge is not an oxidation state: in a salt it's usually smaller, and in an alloy it also counts how the atoms share the space.", "Our own script averages the atoms' charges, and gives any maximum of the density on a bond between two like atoms of a non-metal or metalloid to those atoms.", "The remaining notes are on the crystal's structure and ground state.", "In our tests on five chlorides and bromides, the gap in r²SCAN with a U was up to 1.5 eV too narrow. We have tested no fluoride, whose gap may be several eV too narrow.", "r²SCAN+U can choose the wrong magnetic order, or give one to a crystal that really has none."], "caution": "The crystal's structure or ground state is in some doubt; see the notes after the results.", "structure": {"cell": {"a": 5.129, "b": 5.314, "c": 17.016, "alpha": 83.18, "beta": 81.44, "gamma": 61.36}, "sites": [["V", "1a", 0, 0, 0], ["V", "1a", 0.0961, 0.1155, 0.6254], ["V", "1a", 0.2469, 0.2189, 0.2487], ["V", "1a", 0.3525, 0.3464, 0.8773], ["V", "1a", 0.4588, 0.4937, 0.4916], ["V", "1a", 0.6115, 0.6313, 0.1297], ["V", "1a", 0.7535, 0.7042, 0.7445], ["V", "1a", 0.8666, 0.8468, 0.3757], ["O", "1a", 0.1825, 0.1751, 0.9618], ["O", "1a", 0.2485, 0.637, 0.4182], ["O", "1a", 0.5202, 0.8977, 0.186], ["O", "1a", 0.9835, 0.4401, 0.688], ["F", "1a", 0.0162, 0.0199, 0.2873], ["F", "1a", 0.0119, 0.3822, 0.1602], ["F", "1a", 0.1996, 0.7703, 0.5669], ["F", "1a", 0.2222, 0.8016, 0.0899], ["F", "1a", 0.2612, 0.6586, 0.9405], ["F", "1a", 0.2806, 0.2484, 0.5354], ["F", "1a", 0.4546, 0.0416, 0.811], ["F", "1a", 0.4583, 0.0719, 0.3399], ["F", "1a", 0.4578, 0.4307, 0.214], ["F", "1a", 0.4799, 0.9127, 0.6642], ["F", "1a", 0.5017, 0.5367, 0.7878], ["F", "1a", 0.699, 0.292, 0.0677], ["F", "1a", 0.7, 0.6903, 0.4641], ["F", "1a", 0.7228, 0.3098, 0.5817], ["F", "1a", 0.7374, 0.141, 0.9148], ["F", "1a", 0.7738, 0.7695, 0.0371], ["F", "1a", 0.7802, 0.1656, 0.4364], ["F", "1a", 0.9361, 0.5495, 0.3112], ["F", "1a", 0.9359, 0.9551, 0.714], ["F", "1a", 0.9634, 0.565, 0.8391]], "relaxed_in": "r²SCAN+U (U = 1 eV on V)", "starting_structure": "a calculated one from the Materials Project"}, "values": {"mean_charges_e": {"V": 2.24, "O": -0.9, "F": -0.71}, "charges_of_unlike_sites_e": {"V1": 2.28, "V2": 2.19, "V3": 2.18, "V4": 2.19, "V5": 2.29, "V6": 2.29, "V7": 2.29, "V8": 2.18}, "mean_basin_volumes_Å3": {"V": 7.3, "O": 14.9, "F": 14.0}}, "ground_state": {"method": "r²SCAN+U", "program": "our DFT code", "energy_above_hull_meV_per_atom": 0, "magnetic_order": "ferromagnetic", "kind_of_order_is_decided_in_this_method": false}, "notes_on_the_results": {"notes": ["The remaining notes are on the crystal's structure and ground state.", "The magnetic order is undecided, since the lowest states are too close to rank with confidence."]}, "run_times": {"this_property": ["Our DFT code, r²SCAN+U single point with Bader charges (32 atoms, 112 k-points, spin-polarised): 2.4 min on 16 vCPUs (AMD EPYC)."]}}